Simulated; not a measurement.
{"film": "amorphous Zr₂Al₂O₇", "guest": "Y", "charge": "+3", "method": "Plane-wave PAW DFT in our DFT code, at Γ, in fixed periodic cells with one added atom of the guest. Many starts were proposed by a learned potential, and r²SCAN found every structure here, with a cutoff of 330 eV, coarse grids and a held total spin. Energies are single points at those structures, with a free spin and the program's search for lower electronic states, in r²SCAN, r²SCAN+rVV10 and PBEsol at 570 eV, and in HSE06 and DD-PBE0 at 510 eV. (The cutoffs are smooth, and the program's warnings quote their upper ends, 10% higher.) Another method may prefer another site, spin or path than r²SCAN's. DD-PBE0 is PBE0 with 1/ε∞ of exact exchange, here 0.26. A full shell with a wide gap was tested for a magnetic state only in r²SCAN. There is no spin–orbit coupling, and no thermal or zero-point term. A cell's highest filled and lowest empty Kohn–Sham levels are given where they lie at the guest, shifted for its images, which can put them outside the gap.", "cells": "The film is modelled by 6 periodic cells, with no surface, which were chosen from 8 for a low energy and a wide gap. First the learned potential PET-MAD-S 1.6 quenched them from the melt at a median rate of about 60 K/ps, with springs to keep hot anions from pairing. r²SCAN, in an earlier build of our DFT code, then aged each by keeping whichever of over 100 local disturbances lowered it, and r²SCAN+rVV10 relaxed it to zero stress. This record uses 2 of them.", "check_against_measurements": "This film and charge haven't been checked. In the method's main check, which it missed, singly charged ions' barriers in SiO₂ and As₂Se₃ were about a quarter too low. Six looser comparisons were from 56% too low to 31% too high, and four disputed or doubtful measurements were missed by factors of 2 to 9.", "known_errors": "Cells' barriers scatter by a median 21% of their mean. A missed chain leaves a barrier too high, and a missed site too low. Searched twice as hard from another seed, 11 barriers under 2.8 eV moved by a mean of 7% (37% at worst). Higher ones are usually too high: 11 moved by a mean of 12% (39% at worst), mostly downwards. The RPA, at r²SCAN's structures, differed from 113 full shells' barriers by a mean of 4%, and VASP's r²SCAN from 14 barriers by 1%. In cells four times as large, 9 barriers at charge +1 moved by a mean of 1.4%, and 3 other saddles weren't found again. Real films have rarer and deeper traps, and other defects, than a few small cells do.", "film_alone": {"atoms_in_a_cell": {"Al": 20, "O": 70, "Zr": 20}, "density_g_per_cm3": 4.74, "r²SCAN_permittivity_at_Γ_as_a_median_of_three_cells": {"static": 15.85, "optical": 3.91}, "gap_at_Γ_eV": {"r²SCAN": 4.27, "r²SCAN+rVV10": 4.26, "PBEsol": 3.74, "HSE06": 5.4, "DD-PBE0": 6.26}}, "definitions": "A cell's barrier is the highest top on the lowest chain of hops found that takes the guest from its lowest site to a site at least 10 Å away, and counts from the lowest site. The search, in r²SCAN, pulled the guest from the low sites in many directions, ran elastic bands between some of them, converged the saddles that mattered, and relaxed to both sides of each. The other methods were run only at the first site and r²SCAN's one or two highest tops, so they can miss their own highest. It's that atom's own barrier, with no field and no other defect. The charge is the whole cell's, and the barrier has no correction for its images. The film's strain energy is that of its atoms as they stand, with the guest taken away, over the untouched film. Its lasting change compares the last site with the first, each emptied and relaxed. Two of the film's atoms count as bonded up to 0.33 Å over their covalent radii's sum, unless both are Si, Ge, B or P and they share two or more N, O or C neighbours. A bond is listed as broken or made only if their distance also changes by over 0.5 Å, and a metal's contacts with metals, Si or Ge aren't listed.", "this_charge's_mean_energy_over_the_stablest_at_mid-gap_eV": {"r²SCAN": 0.0, "HSE06": 0.0}, "mean_barrier_eV": {"r²SCAN": 4.73, "r²SCAN+rVV10": 4.76, "PBEsol": 4.24, "HSE06": 4.6, "DD-PBE0": 4.62}, "methods_spread_percent_of_r²SCAN's": 11, "methods_agree_on_the_cells'_order": false, "rates": {"about": "log₁₀ of the rate a second of such a move, from each method's mean barrier, with an assumed prefactor of 10¹³ a second, no field, and the film and the charge unchanged. An error of 0.2 eV is 1.5 powers of ten at 400 °C.", "100 °C": {"r²SCAN": -50.9, "r²SCAN+rVV10": -51.3, "PBEsol": -44.3, "HSE06": -49.1, "DD-PBE0": -49.4, "r²SCAN's_slowest_and_fastest_cells": [-53.6, -48.2]}, "400 °C": {"r²SCAN": -22.4, "r²SCAN+rVV10": -22.6, "PBEsol": -18.7, "HSE06": -21.4, "DD-PBE0": -21.6, "r²SCAN's_slowest_and_fastest_cells": [-23.9, -20.9]}}, "by_cell": {"cell 1": {"search": "21 paths that a learned potential proposed, 455 pulls and 10 bands met 265 sites and 82 converged saddles, in 23,200 force calls, of which the last 4,674 gained little or nothing. It had gone on from a lower site that was found after it first ended.", "barrier_eV": {"r²SCAN": 4.53, "r²SCAN+rVV10": 4.47, "PBEsol": 4.01, "HSE06": 4.73, "DD-PBE0": 4.74}, "r²SCAN": {"lowest_site": {"film's_bonds_changed": {"broken": {"Al–O": 9, "Zr–O": 7}, "made": {"Al–O": 11, "Zr–O": 6}}, "neighbours_Å": "O 2.11, O 2.22, O 2.25, O 2.27, O 2.27, O 2.36", "guest's_Bader_charge_e": 2.27, "cell's_moment_μB": 0, "film's_strain_energy_eV": 5.53, "atoms_within_3.6_Å_of_the_guest_xyz": "O 1.27 -0.97 1.38; O -0.09 -1.17 -1.89; O -2.20 0.08 0.44; O 2.08 0.70 -0.60; O -0.92 1.36 -1.57; O 0.69 1.82 1.33; Al 2.81 -0.49 0.60; Al -2.59 0.90 -1.11; O -0.83 0.31 3.19; O -0.80 -3.25 -0.56; Al 0.50 1.40 3.08; Al 0.42 -2.90 -1.82; Zr -0.28 -0.14 -3.57"}, "highest_top": {"distance_from_the_lowest_site_Å": 4.8, "film's_bonds_changed_since_then": {"broken": {"Al–O": 13, "Zr–O": 6}, "made": {"Al–O": 11, "Zr–O": 10}}, "neighbours_Å": "O 2.05, O 2.15, O 2.19, O 2.32, O 2.37, O 2.46, O 2.90", "guest's_Bader_charge_e": 2.17, "cell's_moment_μB": 0, "highest_filled_level": {"over_the_film's_valence_edge_eV": -0.54, "share_on_the_guest": 0.01}, "film's_strain_energy_eV": 8.58, "atoms_within_3.6_Å_of_the_guest_xyz": "O 1.49 0.80 -1.16; O -0.45 1.68 1.26; O -1.94 -0.69 -0.73; O 0.69 -1.90 -1.15; O 1.67 -1.31 1.04; O -0.89 1.71 -1.54; Al -0.77 2.77 -0.16; O -1.97 -0.61 2.05; Zr 2.66 -1.07 -0.92; Zr -1.09 -2.59 -1.18; Zr -2.94 0.47 0.80; Al 0.88 1.74 2.55; O 2.36 1.98 1.44; O 0.91 3.34 -0.34; O -1.58 -2.99 0.80; Al 1.09 -2.85 1.74"}, "hops": [{"top_eV": 4.09, "neighbours_at_the_top_Å": "O 2.06, O 2.15, O 2.25, O 2.37, O 2.41, O 2.56, O 2.74, O 2.84", "next_site_eV": 1.68, "neighbours_there_Å": "O 2.18, O 2.18, O 2.24, O 2.25, O 2.41, O 2.56, O 2.59, O 3.13", "guest_moves_Å": 2.5, "film's_largest_move_Å": 3.5, "lesser_sites_passed": 7}, {"top_eV": 3.74, "neighbours_at_the_top_Å": "O 2.03, O 2.15, O 2.24, O 2.40, O 2.45, O 2.50, O 2.62, O 2.72, Al 2.75, Zr 3.06", "next_site_eV": 1.28, "neighbours_there_Å": "O 2.19, O 2.22, O 2.23, O 2.25, O 2.45, O 2.53, O 2.57, O 2.69, O 3.04", "guest_moves_Å": 5.2, "film's_largest_move_Å": 2.7, "lesser_sites_passed": 5}, {"top_eV": 4.53, "neighbours_at_the_top_Å": "O 2.05, O 2.15, O 2.19, O 2.32, O 2.37, O 2.46, O 2.90", "next_site_eV": 1.19, "neighbours_there_Å": "O 2.23, O 2.26, O 2.29, O 2.45, O 2.47, O 2.52, O 2.53, O 2.58, O 2.75, O 3.13", "guest_moves_Å": 5.0, "film's_largest_move_Å": 2.2, "lesser_sites_passed": 3}, {"top_eV": 4.18, "neighbours_at_the_top_Å": "O 2.08, O 2.19, O 2.19, O 2.21, O 2.41, O 2.77, O 2.95", "next_site_eV": 2.33, "neighbours_there_Å": "O 2.19, O 2.22, O 2.23, O 2.32, O 2.38, O 2.41, O 2.41, O 2.60", "guest_moves_Å": 2.4, "film's_largest_move_Å": 1.4, "lesser_sites_passed": 1}, {"top_eV": 4.39, "neighbours_at_the_top_Å": "O 2.04, O 2.06, O 2.29, O 2.43, O 2.73, O 2.78, O 2.79, O 2.94, O 3.03", "next_site_eV": 0.98, "neighbours_there_Å": "O 2.12, O 2.14, O 2.19, O 2.30, O 2.30, O 2.54, O 2.69", "guest_moves_Å": 4.4, "film's_largest_move_Å": 2.0, "lesser_sites_passed": 3}, {"top_eV": 2.22, "neighbours_at_the_top_Å": "O 2.05, O 2.06, O 2.19, O 2.51, O 2.56, O 2.85, O 2.91", "next_site_eV": 2.15, "neighbours_there_Å": "O 2.06, O 2.13, O 2.19, O 2.49, O 2.60, O 2.60, O 2.66, O 2.99", "guest_moves_Å": 2.6, "film's_largest_move_Å": 1.5, "lesser_sites_passed": 3}], "film's_bonds_changed_at_the_end": {"broken": {"Al–O": 17, "Zr–O": 12}, "made": {"Al–O": 20, "Zr–O": 14}}, "lasting_change_in_the_film_eV": -0.25}}, "cell 2": {"search": "11 paths that a learned potential proposed, 464 pulls and 16 bands met 206 sites and 52 converged saddles, in 17,803 force calls, of which the last 4,758 gained little or nothing. It had gone on from a lower site that was found after it first ended.", "barrier_eV": {"r²SCAN": 4.93, "r²SCAN+rVV10": 5.05, "PBEsol": 4.48, "HSE06": 4.47, "DD-PBE0": 4.5}, "r²SCAN": {"lowest_site": {"film's_bonds_changed": {"broken": {"Al–O": 12, "Zr–O": 14}, "made": {"Al–O": 13, "Zr–O": 16}}, "neighbours_Å": "O 2.24, O 2.38, O 2.40, O 2.41, O 2.43, O 2.45, O 2.54, O 2.66, O 3.06, O 3.09", "guest's_Bader_charge_e": 2.29, "cell's_moment_μB": 0, "film's_strain_energy_eV": 4.62, "atoms_within_3.6_Å_of_the_guest_xyz": "O -1.97 -0.45 0.97; O 1.71 -1.63 -0.20; O -0.30 -0.83 -2.23; O 0.43 -1.18 2.06; O -1.89 0.72 -1.34; O -0.77 -2.31 -0.27; O 2.22 0.98 -0.72; O 1.28 1.42 1.86; O -1.71 2.09 1.46; O 0.43 1.92 -2.39; Al -1.05 0.74 -2.92; Al 1.96 -1.97 1.58; Al 3.01 -0.70 -1.04; Zr -2.30 -1.66 -1.65; Al -0.14 2.50 2.18; Al 0.71 -3.13 -0.98; Al 1.07 0.10 3.24; Zr -1.98 -2.39 1.50; O 0.47 3.39 0.51; Al 2.11 1.36 -2.47"}, "highest_top": {"distance_from_the_lowest_site_Å": 3.7, "film's_bonds_changed_since_then": {"broken": {"Al–O": 10, "Zr–O": 18}, "made": {"Al–O": 10, "Zr–O": 9}}, "neighbours_Å": "O 2.06, O 2.18, O 2.22, O 2.25, O 2.32, O 2.43, O 2.53", "guest's_Bader_charge_e": 2.2, "cell's_moment_μB": 0, "film's_strain_energy_eV": 8.07, "atoms_within_3.6_Å_of_the_guest_xyz": "O -0.59 1.09 1.64; O 2.14 0.41 0.04; O -1.69 -0.87 -1.15; O -0.40 -1.38 1.72; O -0.37 1.80 -1.42; O 0.80 -2.22 -0.60; O 0.70 -0.50 -2.38; Al 2.32 0.01 -1.64; Al -0.40 -1.96 -2.06; Al 0.60 -2.77 1.19; Al 0.30 2.49 1.80; Al -0.61 -0.06 3.04; Zr -1.87 0.81 -2.43; Al -3.10 -1.21 -0.09; O -2.96 1.69 -0.94"}, "hops": [{"top_eV": 4.41, "neighbours_at_the_top_Å": "O 1.98, O 2.19, O 2.21, O 2.38, O 2.56, O 2.62, O 2.67", "next_site_eV": 3.45, "neighbours_there_Å": "O 2.06, O 2.17, O 2.21, O 2.27, O 2.29, O 2.46, O 2.53", "guest_moves_Å": 3.8, "film's_largest_move_Å": 1.7, "lesser_sites_passed": 3}, {"top_eV": 4.93, "neighbours_at_the_top_Å": "O 2.06, O 2.18, O 2.22, O 2.25, O 2.32, O 2.43, O 2.53", "next_site_eV": 1.89, "neighbours_there_Å": "O 2.08, O 2.23, O 2.28, O 2.35, O 2.36, O 2.37, O 2.40", "guest_moves_Å": 0.4, "film's_largest_move_Å": 2.2, "lesser_sites_passed": 1}, {"top_eV": 4.83, "neighbours_at_the_top_Å": "O 2.12, O 2.14, O 2.15, O 2.31, O 2.36, O 2.56, O 2.89", "next_site_eV": 2.28, "neighbours_there_Å": "O 2.22, O 2.23, O 2.27, O 2.32, O 2.40, O 2.43, O 2.52, O 2.55", "guest_moves_Å": 3.9, "film's_largest_move_Å": 2.0, "lesser_sites_passed": 6}, {"top_eV": 4.3, "neighbours_at_the_top_Å": "O 2.12, O 2.13, O 2.14, O 2.19, O 2.31, O 2.94, O 2.94", "next_site_eV": 3.08, "neighbours_there_Å": "O 2.14, O 2.18, O 2.25, O 2.27, O 2.30, O 2.32, O 2.47", "guest_moves_Å": 2.9, "film's_largest_move_Å": 1.8, "lesser_sites_passed": 1}, {"top_eV": 4.54, "neighbours_at_the_top_Å": "O 2.13, O 2.13, O 2.14, O 2.38, O 2.62, O 2.81, O 2.82, O 2.82", "next_site_eV": 2.0, "neighbours_there_Å": "O 2.12, O 2.18, O 2.22, O 2.25, O 2.31, O 2.38, O 2.40", "guest_moves_Å": 2.5, "film's_largest_move_Å": 2.3, "lesser_sites_passed": 7}, {"top_eV": 3.78, "neighbours_at_the_top_Å": "O 2.07, O 2.14, O 2.23, O 2.23, O 2.42, O 2.75, O 2.99, O 3.10", "next_site_eV": 2.96, "neighbours_there_Å": "O 2.13, O 2.16, O 2.19, O 2.31, O 2.32, O 2.33, O 2.57, O 2.98", "guest_moves_Å": 3.5, "film's_largest_move_Å": 1.3, "lesser_sites_passed": 2}], "film's_bonds_changed_at_the_end": {"broken": {"Al–O": 12, "Zr–O": 20}, "made": {"Al–O": 11, "Zr–O": 17}}, "lasting_change_in_the_film_eV": -0.05}}}, "doubts": ["Some of these results are doubtful; see the notes after them."], "notes_on_the_results": {"doubts": ["In cell 2 the guest leaves the film damaged, so a lower way probably exists, which may be a collective one.", "In the single step over the highest top in cell 2, one of the film's atoms moves 2.1 Å, and the guest only 0.1 Å. That may be what frees the guest, or a lower chain may avoid it."]}, "run_times": ["further relaxations at one charge, in r²SCAN at the searches' cutoff, in our DFT code, 2 runs (111 atoms): 711 to 1,433 s each on 8 vCPUs (AMD EPYC).", "a stretch of the search for hops, in r²SCAN at the searches' cutoff, in our DFT code, 7 runs (111 atoms): 1,549 to 8,428 s each on 16 vCPUs (AMD EPYC, AMD EPYC 9755, Intel Xeon).", "searches for saddles and their ends with a learned potential, and not DFT, 8 runs (111 atoms): 380 to 1,115 s each on one shared H100.", "saddles from proposed paths, in r²SCAN at the searches' cutoff, in our DFT code, 2 runs (111 atoms): 3,164 to 8,526 s each on 8 vCPUs (AMD EPYC, Intel Xeon).", "relaxations of the film with the guest taken out, in r²SCAN at the searches' cutoff, in our DFT code, 4 runs (110 atoms): 258 to 761 s each on 4 vCPUs (AMD EPYC 9755).", "single points in r²SCAN, with the search for lower states, in our DFT code, 10 runs (110 to 111 atoms): 144 to 546 s each on 8 vCPUs (AMD EPYC, AMD EPYC 9755).", "a stretch of the search for hops, in r²SCAN at the searches' cutoff, in our DFT code, 4 runs (111 atoms): 319 to 505 s each on one H100.", "saddles from proposed paths, in r²SCAN at the searches' cutoff, in our DFT code, 2 runs (111 atoms): 105 to 272 s each on one H100.", "single points in r²SCAN, then r²SCAN+rVV10, then PBEsol, with the search for lower states, in our DFT code, 6 runs (111 atoms): 111 to 358 s each on 8 vCPUs (AMD EPYC 9755, Intel Xeon).", "single points in HSE06, then DD-PBE0, with the search for lower states, in our DFT code, 6 runs (111 atoms): 15 to 26 s each on one H100."]}